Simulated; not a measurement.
{"molecule": "TaMeCl3", "what": "The cross section and rate for the ionisation of trichloro(methyl)tantalum by electrons, with its polarisability, in the gas", "formula": "CH3Cl3Ta", "ligands": {"Me": "methyl"}, "about": "Each species is calculated as one molecule in vacuum, in its lowest form found. Molecules are chosen to fill series, and some have never been made.", "series": ["The ions of MMeCl3, in the gas", "The ions of TaCl3X, in the gas", "The ions of TaMe₄₋ₙClₙ, in the gas", "The ions of TaMeClₙ, in the gas"], "method": {"structure": "The lowest form found of the neutral, a doublet, from starts that the learned potential OrbMol-v2 proposed. It was relaxed in ωB97X-D3(BJ), in PySCF.", "cross_section": "The binary-encounter-Bethe (BEB) model of Kim and Rudd (Phys. Rev. A 50, 3954), a formula with no fitted constant, on the binding and kinetic energies of Hartree–Fock orbitals from PySCF 2.15.1. Those are in def2-TZVP. The level with the largest share (96%) of the orbital that ωB97X-D3(BJ)'s ion lacks is moved to ωB97M-V's vertical ionisation energy, as is any that lies above that, and the others keep Hartree–Fock's energies, which are often too deep. The rates depend strongly on those levels, so they're rougher than the peak. It's the total over all the ions that a collision gives, but leaves out excitation followed by autoionisation. Orbitals of like energies are listed together. Atoms beyond Ne have that basis uncontracted, and SBKJC core potentials, after Huo and Kim (Chem. Phys. Lett. 319, 576). Ionisation from those cores is left out.", "on_G₀W₀'s_levels": "The same sum, on ωB97X-D3(BJ)'s orbitals in that basis, with their binding energies from PySCF's G₀W₀ (density-fitted, by analytic continuation), and with no level moved. Each estimates a band of the photoelectron spectrum, without spin–orbit coupling, though beyond about 20 eV a real band often breaks up into satellites. Levels that DFT puts deeper than 40 eV only keep DFT's energies, and are marked so. A level's make-up is Löwdin's, in the free atoms' orbitals. Each spin has levels of its own, which only roughly stand for the ion's multiplets.", "dipole_and_polarisability": "ωB97M-V without its VV10 term, in PySCF, with all electrons in x2c-TZVPPall and diffuse functions. The polarisability is the electronic part alone, from the dipole in small static fields."}, "checks_against_measurements": ["On 1 measured peak cross section of a transition metal's compound, BEB on Hartree–Fock's levels is off by 0.30 Å² (2.0%), but that is too few to judge. BEB on G₀W₀'s levels is off by 9.7%.", "The rates, and the cross sections away from the peak, aren't checked.", "On 23 measured first photoelectron bands of transition metals' compounds (mostly closed shells), G₀W₀ is off by a mean of 0.25 eV (2.6%) and at most 0.7 eV, which passes the limit of 5% that was set beforehand. Their deeper levels aren't checked.", "On 16 measured polarisabilities (of hydrides, halides, three metallocenes and OsO4), ωB97M-V is off by a mean of 0.31 Å³ (3.6%), which passes the limit of 6% that was set beforehand, as do its trends. It had no case like this one, so this counts as unchecked."], "vertical_ionisation_energy_eV": {"ωB97M-V": 7.38, "PBE0-D3(BJ)": 7.27, "r²SCAN-D4": 7.15, "B2GP-PLYP-D3(BJ)": 7.16, "CCSD(T)": 7.24}, "Hartree–Fock_orbitals_[binding_eV,kinetic_eV,electrons]": [[9.2, 41.4, 1, "moved to the ionisation energy"], [12.2, 31.6, 2], [12.7, 23.8, 2], [13.2, 23.6, 4], [13.5, 22.3, 3], [13.9, 22.3, 2], [14.3, 25.6, 3], [14.6, 26.1, 2], [15.5, 24.4, 3], [15.8, 24.8, 3], [25.6, 33.5, 2], [29.6, 15.7, 6], [49.8, 46.8, 1], [50.9, 46.2, 2], [52.1, 46.0, 3], [90.2, 35.9, 2], [305.3, 435.9, 2]], "BEB_cross_section_Å²": {"8 eV": 0.0691, "10 eV": 0.303, "12 eV": 0.509, "15 eV": 1.82, "20 eV": 5.86, "30 eV": 11.1, "50 eV": 15.3, "70 eV": 16.1, "100 eV": 15.5, "200 eV": 12.2, "500 eV": 7.05, "1000 eV": 4.25}, "its_peak": {"eV": 72, "Å²": 16.1}, "BEB_rate_coefficient_for_Maxwellian_electrons_m³_per_s": {"kT = 2 eV": {"value": 4.4e-16, "with_the_methods'_highest_and_lowest_ionisation_energies": [4.4e-16, 4.9e-16]}, "kT = 3 eV": {"value": 3.2e-15, "with_the_methods'_highest_and_lowest_ionisation_energies": [3.2e-15, 3.3e-15]}, "kT = 5 eV": {"value": 2.1e-14, "with_the_methods'_highest_and_lowest_ionisation_energies": [2.1e-14, 2.1e-14]}, "kT = 10 eV": {"value": 1.1e-13, "with_the_methods'_highest_and_lowest_ionisation_energies": [1.1e-13, 1.1e-13]}}, "on_G₀W₀'s_levels": {"G₀W₀_levels_[binding_eV,kinetic_eV,electrons,make-up]": [[7.2, 41.0, 1, "68% Ta 5d, 23% Cl 3p"], [11.1, 32.2, 2, "57% C 2p"], [11.9, 24.1, 2, "100% Cl 3p"], [12.3, 24.1, 4, "90% Cl 3p"], [12.6, 22.7, 3, "89% Cl 3p"], [12.9, 23.5, 3, "82% Cl 3p"], [13.4, 26.2, 4, "77% Cl 3p"], [14.3, 24.4, 2, "76% Cl 3p"], [14.6, 25.1, 4, "52% C 2p, 32% H 1s"], [22.3, 34.3, 2, "52% C 2s, 40% H 1s"], [24.9, 15.8, 6, "90% Cl 3s"], [45.8, 46.5, 2, "98% Ta 5p", "DFT's"], [46.7, 46.1, 4, "98% Ta 5p", "DFT's"], [80.8, 36.5, 2, "98% Ta 5s", "DFT's"], [279.4, 435.5, 2, "99% C 1s", "DFT's"]], "BEB_cross_section_Å²": {"8 eV": 0.0929, "10 eV": 0.339, "12 eV": 0.654, "15 eV": 2.93, "20 eV": 7.59, "30 eV": 13.5, "50 eV": 17.8, "70 eV": 18.4, "100 eV": 17.6, "200 eV": 13.6, "500 eV": 7.81, "1000 eV": 4.69}, "its_peak": {"eV": 68, "Å²": 18.4}, "BEB_rate_coefficient_for_Maxwellian_electrons_m³_per_s": {"kT = 2 eV": 6e-16, "kT = 3 eV": 4.3e-15, "kT = 5 eV": 2.7e-14, "kT = 10 eV": 1.4e-13}, "agreement": "Its first level, at 7.22 eV, is 2% below ωB97M-V's vertical ionisation energy without its spin–orbit shift. Its peak is 15% above that on Hartree–Fock's levels, and its rate at kT = 3 eV is 36% above theirs."}, "in_ωB97M-V": {"dipole_moment_D": 1.21, "mean_polarisability_Å³": 14.7}, "atoms_in_ωB97X-D3(BJ)_Å": "Ta 0.000 0.000 0.000; C 0.070 0.738 1.990; H -0.395 0.014 2.669; H -0.492 1.676 2.059; H 1.097 0.921 2.326; Cl 0.828 1.822 -1.100; Cl 1.015 -2.021 0.319; Cl -2.081 -0.415 -0.859", "run_times": ["ωB97X-D3(BJ) relaxations of a neutral species, with its vibrations, and its single points in four functionals and with spin–orbit coupling, and its ions at that structure, its Hartree–Fock orbitals and its dipole in small fields, in PySCF (8 atoms): 905 s on 8 vCPUs (AMD EPYC).", "ωB97X-D3(BJ) single points of a neutral and its cation, with the neutral's Hartree–Fock orbitals and G0W0 levels, in PySCF (8 atoms): 125 s on 4 vCPUs (Intel Xeon)."]}